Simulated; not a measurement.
{"formula": "CaTe2", "space_group": "I4/mcm", "property": "spin–orbit splittings at the band edges", "method": {"name": "r²SCAN with spin–orbit coupling", "program": "dft", "known_error": "In our tests on 11 semiconductors with no atom heavier than tellurium, r²SCAN's split-off energies were typically 5% under the measured ones (in Carrier and Wei, arXiv:cond-mat/0403409), while its gaps are usually too narrow, and its spin splittings have had only one test against measurement (Sakano et al., arXiv:1205.3005)."}, "notes": ["The bands, and so the gap, were made self-consistent with spin–orbit coupling, with no atom moved.", "The crystal has an inversion, which with time reversal keeps every level twofold, so no band's spins are split.", "Coordinates of k are in the reciprocal axes of the conventional cell."], "caution": "The crystal's structure or ground state is in some doubt; see the notes after the results.", "structure": {"cell": {"a": 6.855, "c": 7.898}, "sites": [["Ca", "4a", 0, 0, 0.25], ["Te", "8h", 0.1438, 0.6438, 0]], "relaxed_in": "r²SCAN+rVV10", "starting_structure": "a calculated one from the Alexandria database"}, "values": {"r²SCAN_gap_without_the_coupling_eV": 0.32, "r²SCAN_gap_with_the_coupling_eV": 0.27, "valence_top_at": "zone-boundary point k = (0, 0, 1)", "conduction_bottom_at": "near k = (0.27, 0.27, 0)", "valence_spin_splitting_meV": 0, "valence_spin_splitting_coefficient_α_eV_Å": 0, "conduction_spin_splitting_meV": 0, "conduction_spin_splitting_coefficient_α_eV_Å": 0}, "ground_state": {"method": "r²SCAN+rVV10", "program": "dft", "energy_above_hull_meV_per_atom": 46, "magnetic_order": "none"}, "notes_on_the_results": {"notes": ["Without the coupling, neither edge is a threefold level that lies clear of the other bands, so no split-off energy is given.", "The remaining notes are on the crystal's structure and ground state.", "Learned potentials relaxed some other structures of this formula and put them higher, and DFT didn't calculate them, so one may still be lower.", "In r²SCAN+rVV10, a gap as narrow as this crystal's is often half the real one, or less."]}, "run_times": {"this_property": ["r²SCAN single point, 2 runs (6 atoms): 5 s (75 k-points) and 8 s (192 k-points) on 4 vCPUs (AMD EPYC).", "r²SCAN single point with band energies, 3 runs (6 atoms, 5×5×5 k-mesh): from 9 s (bands at 34 k-points) to 15 s (bands at 95 k-points) on 4 vCPUs (AMD EPYC), summing to 34 s.", "r²SCAN+SOC single point with band energies (6 atoms, 5×5×5 k-mesh, with a search for the band edges over many further k-points): 7 s on 16 vCPUs (AMD EPYC).", "Together these used 5.0 vCPU-minutes."]}}